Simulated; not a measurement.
{"formula": "Mn2RuGe", "space_group": "F-43m", "property": "magnetocrystalline anisotropy and orbital moments", "method": {"name": "r²SCAN with spin–orbit coupling, in the projected form, by second variation, summed by tetrahedra", "program": "dft", "known_error": "On 20 ferromagnetic metals in our tests, given their measured structures and orders, it had the measured easy direction for 16 and the anisotropy constant within a factor of two for 10, but another order can reverse its sign. r²SCAN has no unique form for spins that can tilt. On 60 random magnets with small cells, in the DFT code but with smearing, older PAW data and coarser k-meshes, the spin–orbit part in its multicollinear form, which we trust less, differed from the projected form's by a median of 21%, and had the other sign for 6. In the projected form, second variation came within 10% of self-consistent runs for 56 of the 58 of those that had both."}, "notes": ["In the calculated order, spins are opposed in 3/4 of the Mn1–Mn2 pairs at 2.60 Å. An element's sites are numbered as they come in the structure. The real crystal's pattern can be another.", "The anisotropy is for 0 K, and includes the dipolar energy. We haven't tested the orbital moments against measurements.", "The remaining notes are on the crystal's structure and ground state.", "r²SCAN can give a metal moments that are too large, or that the real one lacks, and can choose the wrong order.", "r²SCAN's large moments on Mn made several metals' volumes over 5% too large in our tests."], "caution": "The crystal's structure or ground state is in some doubt; see the notes after the results.", "values": {"anisotropy_constant_MJ_per_m3": 1.83, "anisotropy_energy_meV_per_magnetic_atom": 0.31, "easy_axis": "[1 −1 1]", "direction_is_clear_of_the_k_point_error": true, "orbital_moments_μB": {"spins along [1 −1 1]": {"Mn1": 0.019, "Mn2": 0.022, "Ru": -0.012, "Ge": -0.002}, "spins along [110]": {"Mn1": 0.021, "Mn2": 0.025, "Ru": 0.01, "Ge": 0.002}}}, "structure": {"cell": {"a": 6.002}, "sites": [["Mn", "4a", 0, 0, 0], ["Mn", "4c", 0.25, 0.25, 0.25], ["Ru", "4b", 0.5, 0.5, 0.5], ["Ge", "4d", 0.75, 0.75, 0.75]], "relaxed_in": "r²SCAN", "starting_structure": "a calculated one from the Materials Project"}, "ground_state": {"method": "r²SCAN", "program": "dft", "energy_above_hull_meV_per_atom": 35, "magnetic_order": "antiferromagnetic"}, "notes_on_the_results": {"notes": ["Spin–orbit coupling is added to the collinear state by second variation. In r²SCAN the spin moments within atomic spheres are Mn1 ±3.32, Mn2 ±3.53, Ru ±0.24 μB.", "The easy axis is [1 −1 1]. Spins at right angles to it, along [110], cost 0.309 meV per magnetic atom more, so K = 1.83 MJ/m³, to within about 0.03 from the k-points and how they are summed. The order has less symmetry than the crystal, and this is for the domain whose spins are reversed by the shortest step along [101] and kept by that along [011].", "In meV per magnetic atom, the energy along [110] less that along [1 −1 1] is made of +0.248 from spin–orbit coupling in second variation with smearing, +0.005 from removing the smearing and +0.056 from the dipolar fields between the atoms (without a sample's shape). Half the change in each element's spin–orbit energy is Mn +0.046, Ru +0.241, Ge −0.043. That splits what two elements cause together equally between them, and would add up to the first part if second order were exact.", "Orbital moments are means over a site's atoms, projected on orthogonalised (Löwdin) atomic orbitals, in second variation, and positive where parallel to the atom's spin.", "The dipolar part is summed over the spin density of the run without spin–orbit coupling. It leaves out each atom's field on itself, taking an atom to be all the points that lie nearest to it.", "In its projected form, r²SCAN sees the spin density only along the direction that is being tested, so a tilt of the spins away from that direction has no exchange field.", "The finest k-mesh has 3,136 points. The directions' energies are summed on it by tetrahedra, which have no smearing but converge more slowly with the k-mesh. The density, the spin and orbital moments and the elements' shares have a Gaussian smearing of 0.1 eV. The PAW data and the cutoff, of 528 eV, are the defaults of the DFT code.", "The remaining notes are on the crystal's structure and ground state.", "In its magnetic order, a distortion strains the crystal by up to 0.6% and shifts atoms by up to 0.04 Å, which is averaged out in the structure that is given."]}, "run_times": {"this_property": ["r²SCAN single point (8 atoms, 392 k-points, spin-polarised): 14 s on 4 vCPUs (Intel Xeon).", "NumPy and SciPy, dipolar sum over the spin density: 3 s on 4 vCPUs (Intel Xeon).", "r²SCAN single point with force-theorem magnetic anisotropy, continued from the converged state, 2 runs (8 atoms, 392 k-points, spin-polarised): 62 s and 4.1 min (3,136-point k-mesh for the non-self-consistent bands) on 4 vCPUs (Intel Xeon).", "Together these used 22 vCPU-minutes."]}}